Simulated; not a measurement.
{"formula": "Pt2CuSi4", "space_group": "Cc", "property": "electric field gradients and quadrupole couplings", "method": {"name": "r²SCAN", "program": "dft", "known_error": "These runs use's own PAW data, which differ from the ground state's."}, "notes": ["The gradients are for atoms at rest. Vzz is the tensor's principal value of largest size. A coupling is the size of eQVzz/h, for the isotope's tabulated quadrupole moment Q (Stone, IAEA, INDC(NDS)-0833, 2021). A site's number counts its element's sites in the structure's order.", "Spin–orbit coupling is left out, which can move the gradients at and beside Pt. In our tests it moved some heavy elements' by next to nothing, and Bi's in Bi₂Se₃ by over half."], "caution": "Some of these results are doubtful; see the notes after them.", "structure": {"cell": {"a": 7.265, "b": 10.058, "c": 6.998, "beta": 119.48}, "sites": [["Pt", "4a", 0, 0.1264, 0], ["Pt", "4a", 0.0047, 0.3741, 0.505], ["Cu", "4a", 0.0063, 0.1202, 0.5823], ["Si", "4a", 0.172, 0.4942, 0.8475], ["Si", "4a", 0.209, 0.0354, 0.3865], ["Si", "4a", 0.3299, 0.2226, 0.6329], ["Si", "4a", 0.331, 0.2327, 0.1894]], "relaxed_in": "r²SCAN", "starting_structure": "a calculated one from the Alexandria database"}, "values": {"sites": {"Pt1": {"Vzz_1e21_V_per_m2": 19.4, "asymmetry": 0.03, "Vzz_axis": "at 62° to its shortest bond (to Si)"}, "Pt2": {"Vzz_1e21_V_per_m2": 19.8, "asymmetry": 0.25, "Vzz_axis": "at 56° to its shortest bond (to Si)"}, "Cu": {"Vzz_1e21_V_per_m2": -5.14, "asymmetry": 0.69, "isotope": "63Cu", "quadrupole_coupling_size_MHz": 27.3, "highest_NQR_line_MHz": 14.7}, "Si1": {"Vzz_1e21_V_per_m2": 7.3, "asymmetry": 0.33}, "Si2": {"Vzz_1e21_V_per_m2": -3.93, "asymmetry": 0.25}, "Si3": {"Vzz_1e21_V_per_m2": 2.32, "asymmetry": 0.37}, "Si4": {"Vzz_1e21_V_per_m2": 7.56, "asymmetry": 0.48}}}, "ground_state": {"method": "r²SCAN", "program": "dft", "energy_above_hull_meV_per_atom": 95, "magnetic_order": "none"}, "notes_on_the_results": {"notes": ["By Löwdin's projections in the DFT code, Pt1's d orbitals hold 8.91 electrons, and dxy + dx²−y² − (dxz + dyz)/2 − dz² is −0.07, with z along the axis of Vzz; Pt2's d orbitals hold 8.90 electrons, and dxy + dx²−y² − (dxz + dyz)/2 − dz² is −0.07, with z along the axis of Vzz. These counts move charge from anions to cations, so they compare only between sites with like neighbours, and to about 0.03 electron. A positive imbalance makes Vzz more positive, but uneven p orbitals, which aren't counted, often outweigh it.", "The gradient at Pt1 and Pt2 is what is left of large parts that cancel.", "At Cu, Si1, Si2, Si3 and Si4, a coarser mesh of k-points may change the gradient by up to a quarter, or by 0.04 × 10²¹ V/m² where it is small.", "We haven't compared a gradient at Pt1 and Pt2 with measurement, so the known error doesn't cover it.", "The remaining notes are on the crystal's structure and ground state.", "Started from a learned potential's guess instead, DFT relaxes the crystal into another form, with space group Cc and 15.57 Å³ per atom, which is 6 meV per atom lower, and which the energy above the hull doesn't count."]}, "run_times": {"this_property": ["r²SCAN single point with electric field gradients (14 atoms, 900 k-points): 4.8 min on 4 vCPUs (Intel Xeon).", "r²SCAN single point with electric field gradients on a coarser k-mesh as a check (14 atoms, 384 k-points): 89 s on 4 vCPUs (Intel Xeon).", "r²SCAN single point (14 atoms, 384 k-points): 47 s on 16 vCPUs (Intel Xeon).", "Together these used 38 vCPU-minutes."]}}